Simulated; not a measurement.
{"formula": "SiSe2", "space_group": "P-4m2", "property": "spin–orbit splittings at the band edges", "method": {"name": "r²SCAN with spin–orbit coupling", "program": "dft", "known_error": "In our tests on 11 semiconductors with no atom heavier than tellurium, r²SCAN's split-off energies were typically 5% under the measured ones (in Carrier and Wei, arXiv:cond-mat/0403409), while its gaps are usually too narrow, and its spin splittings have had only one test against measurement (Sakano et al., arXiv:1205.3005)."}, "notes": ["The bands, and so the gap, were made self-consistent with spin–orbit coupling, with no atom moved.", "The remaining notes are on the crystal's structure and ground state.", "The gap in r²SCAN+rVV10 is typically 20 to 30% too narrow, by our tests."], "values": {"r²SCAN_gap_without_the_coupling_eV": 1.26, "r²SCAN_gap_with_the_coupling_eV": 1.26, "valence_top_at": "R", "conduction_bottom_at": "M", "valence_spin_splitting_meV": 0, "valence_spin_splitting_coefficient_α_eV_Å": 0.09, "conduction_spin_splitting_meV": 0, "conduction_spin_splitting_coefficient_α_eV_Å": "under 0.05"}, "measured": ["Measured on SiSe2 (phase not stated): band gap 2.4 eV."], "structure": {"cell": {"a": 3.557, "c": 5.87}, "sites": [["Si", "1a", 0, 0, 0], ["Se", "2g", 0, 0.5, 0.2483]], "relaxed_in": "r²SCAN+rVV10", "starting_structure": "a calculated one from the Alexandria database"}, "ground_state": {"method": "r²SCAN+rVV10", "program": "dft", "energy_above_hull_meV_per_atom": 62, "magnetic_order": "none"}, "notes_on_the_results": {"notes": ["Without the coupling, neither edge is a threefold level that lies clear of the other bands, so no split-off energy is given.", "Spins at the valence edge: the band's two branches lie within 1 meV of each other. Near R they part by 2αk, with a linear coefficient α of 0.09 eV Å along [0 1 0] and next to nothing across it. The spins keep mostly to one axis, along [1 0 0]. Their component along it makes up 97% of their squared length, with each direction of k weighted by its splitting squared. The points that are equivalent to it, or nearly, have other axes, and over them all the share is 50%. Rashba's pattern makes up 66% of the spins' squared length, with the same weights.", "Spins at the conduction edge: the band's two branches lie within 1 meV of each other. Near M they have no splitting that is linear in k, or one with a coefficient under 0.05 eV Å. The fit gives about 0.046, which is too small to be resolved here.", "The remaining notes are on the crystal's structure and ground state.", "The crystal's relaxation began in space group P1 with 3 atoms in the primitive cell, and ended within 0.03 Å of the higher symmetry of space group P-4m2.", "The crystal lies 62 meV per atom above another structure of this formula, one built by analogy with a form of SiS₂, in space group P2_1/c.", "Another structure of this formula, a measured one (COD 2107125) in space group Ibam, whose strongest bonds, judged by their lengths, form chains, lies 47 meV per atom below the crystal."]}, "run_times": {"this_property": ["r²SCAN single point, 2 runs (3 atoms): 5 s (128 k-points) and 8 s (512 k-points) on 4 vCPUs (AMD EPYC).", "r²SCAN single point with band energies, 2 runs (3 atoms, 128 k-points): 6 s (bands at 23 k-points) and 9 s (bands at 139 k-points) on 4 vCPUs (AMD EPYC).", "r²SCAN+SOC single point with band energies (3 atoms, 128 k-points, with a search for the band edges over many further k-points): 18 s on 4 vCPUs (AMD EPYC).", "Together these used 3.1 vCPU-minutes."]}}